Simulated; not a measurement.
{"material": "amorphous Ge₂₉Se₇₁", "nominal_atomic_percent": {"Ge": 29.0, "Se": 71.0}, "how_its_cells_were_made": "A learned potential (a NEP) cooled 6 melts of about 100 atoms (starting temperature 1200 K) at 0.7 K/ps, under 0.3 GPa, and another, PET-MAD, annealed them. VASP, in r²SCAN+rVV10 without spin, then relaxed each glass's atoms and volume at 0 K. The melts were cooled under a load, which was chosen to bring six trial glasses near their measured densities. So fast a quench leaves more disorder than a real glass has, and the composition may really crystallise or unmix.", "cell": "Number 5 of 6. One cell's values scatter about the glass's.", "atoms_in_the_cell": {"Ge": 29, "Se": 71}, "structure": {"method": "A learned potential's quench, last relaxed in r²SCAN+rVV10 by our DFT code.", "cubic_cell_side_angstrom": 14.793, "positions_angstrom": {"Ge": [[4.81, 8.94, 1.36], [5.66, 11.62, 7.99], [4.08, 5.6, 4.13], [6.6, 8.22, 7.53], [4.43, 5.49, 7.25], [13.13, 8.47, 9.04], [1.06, 13.36, 4.42], [13.35, 3.35, 2.6], [9.33, 1.13, 7.53], [12.3, 0.98, 9.45], [7.21, 10.76, 14.21], [14.42, 6.51, 12.59], [0.36, 14.32, 7.77], [7.38, 1.18, 2.0], [3.71, 11.33, 13.79], [6.59, 14.39, 5.31], [9.3, 7.9, 5.12], [3.88, 11.91, 10.39], [9.27, 2.44, 10.66], [14.56, 10.73, 3.81], [12.4, 9.04, 6.13], [6.7, 2.61, 13.31], [10.68, 10.1, 14.58], [3.22, 0.89, 5.86], [1.41, 3.23, 3.79], [3.57, 3.2, 12.03], [9.9, 2.82, 2.44], [6.93, 9.31, 4.13], [13.84, 8.56, 0.85]], "Se": [[5.71, 1.49, 0.35], [0.8, 3.47, 14.08], [0.02, 12.63, 2.42], [1.45, 11.23, 5.42], [2.6, 6.27, 5.87], [7.86, 3.93, 9.47], [12.39, 10.93, 4.71], [14.64, 1.26, 9.31], [11.51, 8.11, 0.85], [14.77, 4.22, 11.97], [9.0, 2.19, 12.98], [0.27, 1.71, 2.36], [14.54, 12.18, 8.62], [6.42, 4.96, 13.29], [4.09, 6.75, 2.01], [6.45, 14.03, 2.96], [0.17, 8.56, 2.97], [5.67, 10.67, 2.7], [4.11, 4.87, 13.67], [11.51, 7.14, 4.98], [1.85, 12.74, 13.32], [14.4, 8.15, 7.04], [5.15, 7.0, 8.94], [2.1, 1.73, 13.21], [11.61, 2.69, 4.05], [14.62, 5.0, 3.78], [8.89, 14.41, 5.78], [11.67, 1.14, 7.19], [11.31, 9.71, 8.13], [9.6, 0.79, 1.26], [3.0, 14.56, 3.79], [5.76, 13.22, 9.73], [4.2, 3.44, 8.43], [14.23, 10.44, 14.25], [14.2, 14.55, 5.61], [1.0, 7.66, 11.02], [11.63, 13.67, 10.39], [8.27, 11.11, 12.13], [11.59, 2.91, 10.65], [3.49, 3.69, 2.79], [14.42, 9.54, 10.74], [1.73, 2.71, 6.05], [12.44, 3.76, 0.42], [3.49, 10.73, 8.36], [8.88, 10.25, 5.09], [0.35, 6.75, 0.04], [8.71, 3.44, 7.33], [7.36, 10.13, 8.66], [5.97, 5.14, 5.47], [5.23, 8.85, 5.71], [5.51, 1.53, 6.12], [13.79, 12.83, 10.74], [4.14, 10.09, 11.84], [5.55, 12.31, 5.72], [9.91, 9.45, 12.41], [6.32, 8.54, 14.37], [7.76, 3.03, 3.44], [12.37, 6.34, 9.89], [2.77, 9.94, 0.65], [5.66, 12.56, 14.38], [2.74, 14.33, 7.73], [8.79, 0.31, 9.68], [8.56, 6.94, 7.17], [12.37, 11.75, 14.79], [10.39, 4.7, 1.1], [8.91, 11.04, 1.06], [12.12, 6.91, 12.16], [5.41, 1.84, 11.46], [2.6, 13.7, 11.31], [2.5, 3.98, 10.01], [7.93, 7.34, 3.25]]}}, "density": {"method": "The volume that VASP's r²SCAN+rVV10 gave after the learned potential's quench.", "known_error": "It was about 4% under the measured density in 32 chalcogenide glasses and films.", "g_per_cm3": 3.96}, "thermal_conductivity": {"method": "Calculated by the harmonic theory of Allen and Feldman, in r²SCAN+rVV10 without spin, by our plane-wave PAW DFT code. That relaxed the cell's atoms again at its volume, to 0.003 eV/Å, and found its force constants by perturbation theory, at 300 eV and Γ. They were interpolated to 4×4×4 wavevectors, with the long-ranged forces of the Born charges. A mode's diffusivity sums its couplings to the others by the heat flux, and we gave that sum's delta function a Gaussian's standard deviation of 0.41 meV, which is four spacings of the lower half of the modes. The modes have Bose–Einstein statistics, and the structure is frozen at every temperature. Anharmonicity, the long free paths of sound waves, any electrons' heat and a film's interfaces are left out.", "known_error": "It usually reads low, and it failed its check on changes. For about 35 chalcogenide glasses and films at room temperature, it gave a median of about 0.75 of the measured value, and 0.6 to 1.15 for eight in ten. Most bulk selenides read about 0.7, as did Ge₂Sb₂Te₅, the best-measured film, while one laboratory's films and two Te-rich glasses mostly read high. It followed the changes among bulk Ge–Ga–Se glasses, but among like tellurides it did worse than assuming none. Other temperatures are unchecked, and many such glasses soften or crystallise below 600 K.", "at_300_k_w_per_m_k": 0.134, "along_x_y_and_z_at_300_k_w_per_m_k": [0.139, 0.106, 0.157], "by_temperature_w_per_m_k": {"100 K": 0.115, "150 K": 0.125, "200 K": 0.13, "250 K": 0.133, "300 K": 0.134, "400 K": 0.136, "500 K": 0.137, "600 K": 0.137}}, "dielectric_response": {"method": "Perturbation theory in r²SCAN+rVV10 by our DFT code, on one shifted k-point, with the ions' part from the harmonic modes at Γ. One soft mode can dominate that part in a cell.", "known_error": "These weren't checked against measurements, and defect levels in a quenched cell's gap can inflate them. In 99 chalcogenide cells the electronic constant was a median 6% above that of a method in VASP, and the static one 9%.", "electronic_dielectric_constant": 5.46, "static_dielectric_constant": 6.99, "mean_born_charges_e": {"Ge": 2.29, "Se": -0.94}}, "run_times": ["r²SCAN+rVV10 relaxation, perturbation theory with a field and Allen–Feldman sums in our DFT code (100 atoms): 1,214 s on 16 vCPUs (AMD EPYC)."]}